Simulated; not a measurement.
{"material": "amorphous Hf₅₇Ti₂₃Y₂₀ oxide", "family": "amorphous high-κ oxides", "design": {"base": "Hf", "second": "Ti", "second_percent": 23, "third": "Y", "third_percent": 20, "fourth": null, "fourth_percent": 0, "nitrogen": 0}, "nominal_atomic_percent": {"Hf": 19.66, "O": 65.52, "Ti": 7.93, "Y": 6.9}, "method": "One cell of this glass, which learned potentials quenched from the melt and DFT then relaxed. One cell's values scatter about the glass's. Springs kept the hot anions from pairing. So fast a quench leaves more disorder than a real glass has, and the composition may really crystallise or unmix. VASP then calculated the cells in r²SCAN+rVV10 at one k-point, without spin. A cell counts as relaxed if no force is over 0.15 eV/Å. A learned potential proposes how the ions follow a strain or a field, and directions in which it slides are pinned. That can leave one cell's modulus a fifth too high. The moduli are Voigt's averages, an upper bound. Neighbours are counted within 1.32 times the cation's usual distance to its three nearest anions, and their means are over the cations. The mean bond length averages each kind of bond's median. The formation energy is from the elements' crystals and molecules, whose runs had their own cutoff and k-meshes, with no correction. The electrons' responses are plain r²SCAN's. The spectrum is of independent electrons on a finer mesh, with the empty bands raised by HSE06's shift. Tauc's line is fitted where α is 30,000 to 200,000 per cm, and no gap is given where it ends well below the cells' lowest transitions. The index is at 633 nm, from ε∞ in a finite field, with that spectrum's dispersion.", "check_against_measurements": {"summary": "Against measurements on dense films and bulk glasses of oxides and oxynitrides, this method's mean error, and its root-mean-square error in a change, were: density 1% low and 5% (45 cases); Young's modulus 18% low and 21% (29 cases); index 1% high and 3% (34 cases); dielectric constant κ 3% low and 37% (76 cases); Tauc gap 13% low and 23% (31 cases, and 1 with no value). Over amorphous materials of all sorts, they were 1% high and 2% for 50 bond lengths, and 1% high and 13% for 53 coordination numbers. No formation energy or thermal conductivity was compared.", "properties": {"density": {"bar": "met", "least_change_taken_as_resolved": "12%"}, "Young's modulus": {"bar": "missed, with an error in a change of 21% (23% among films), against a bar of 11% and 64% for predicting no change", "least_change_taken_as_resolved": "26%"}, "refractive index": {"bar": "missed, with an error in a change of 4.1% among films, against a bar of 3.5% and 19% for predicting no change", "least_change_taken_as_resolved": "7%"}, "dielectric constant κ": {"bar": "missed, with an error in a change of 37% (45% among films), against a bar of 15% and 90% for predicting no change", "least_change_taken_as_resolved": "57%"}, "Tauc gap": {"bar": "missed, with an error in a change of 23%, against a bar of 9% and 39% for predicting no change", "least_change_taken_as_resolved": "26%"}, "mean bond length": {"bar": "missed, with an error in a change of 2.7% among films, against a bar of 2% and 22% for predicting no change", "least_change_taken_as_resolved": "4%"}, "mean coordination number": {"bar": "missed, with an error in a change of 13% (15% among films), against a bar of 10% and 69% for predicting no change", "least_change_taken_as_resolved": "17%"}}}, "atoms_in_the_cell": {"Hf": 20, "O": 68, "Ti": 8, "Y": 8}, "density_g_per_cm3": 7.548, "youngs_modulus_gpa": 127.406, "mean_coordination": 6.333, "mean_bond_length_angstrom": 2.122, "formation_energy_ev_per_atom": -3.694, "static_dielectric_constant": 21.71, "refractive_index": 2.145, "tauc_gap_ev": 4.57, "bulk_modulus_gpa": 122.236, "shear_modulus_gpa": 48.031, "electronic_dielectric_constant": 4.439, "hse06_gap_between_levels_at_gamma_ev": 4.464, "failures": [], "structure_from_the_learned_potential": {"cubic_cell_side_angstrom": 10.826, "positions_angstrom": {"Hf": [[5.149, 7.65, 4.379], [3.044, 0.384, 0.554], [9.729, 2.082, 4.679], [7.349, 10.143, 3.627], [7.812, 10.169, 0.137], [3.235, 10.798, 8.083], [3.059, 7.653, 7.41], [10.677, 9.955, 2.216], [6.553, 1.428, 5.985], [8.989, 7.376, 4.444], [7.207, 6.321, 1.03], [1.137, 5.488, 8.65], [3.898, 5.127, 3.104], [0.745, 8.946, 9.932], [5.902, 1.837, 9.288], [0.668, 2.187, 7.323], [6.321, 9.702, 8.128], [1.6, 7.264, 2.529], [10.423, 1.284, 10.213], [8.121, 2.547, 1.378]], "O": [[3.066, 4.436, 5.032], [4.348, 9.065, 8.185], [9.859, 10.134, 0.325], [8.11, 4.434, 0.832], [2.762, 0.841, 3.862], [6.708, 7.776, 7.798], [3.939, 1.173, 9.669], [7.681, 5.926, 9.639], [10.024, 2.503, 8.625], [4.122, 6.096, 8.613], [10.343, 2.746, 0.916], [2.019, 9.389, 7.08], [2.583, 9.877, 9.912], [7.995, 5.92, 2.936], [7.379, 10.423, 6.614], [10.02, 5.466, 8.152], [10.723, 6.49, 3.512], [7.021, 8.438, 0.771], [1.979, 3.769, 7.77], [8.215, 0.802, 4.659], [6.448, 5.031, 7.467], [5.491, 6.608, 10.57], [5.389, 6.723, 2.452], [0.062, 10.564, 8.86], [4.557, 3.379, 8.839], [7.707, 3.109, 5.406], [9.063, 9.076, 3.082], [10.311, 3.481, 6.157], [5.601, 9.258, 2.9], [2.468, 1.211, 6.537], [4.461, 6.938, 6.151], [1.084, 8.977, 3.508], [8.12, 9.716, 9.04], [1.688, 6.24, 6.757], [8.468, 5.593, 5.389], [8.39, 1.401, 10.472], [5.681, 0.466, 4.37], [3.147, 6.913, 3.752], [1.586, 1.64, 9.159], [1.094, 0.545, 1.019], [5.641, 5.212, 4.455], [0.744, 8.376, 1.048], [9.099, 6.907, 0.74], [9.973, 8.382, 5.761], [3.734, 3.038, 3.146], [7.7, 0.416, 1.956], [4.757, 2.607, 5.807], [1.692, 4.974, 2.586], [5.164, 0.593, 7.525], [3.262, 9.663, 1.88], [7.168, 2.259, 7.832], [1.192, 2.798, 4.565], [6.016, 10.649, 10.027], [1.862, 7.359, 9.131], [9.286, 3.392, 3.181], [7.096, 8.222, 4.669], [6.556, 3.12, 2.769], [2.385, 4.626, 10.139], [3.06, 6.875, 0.951], [6.221, 2.59, 0.287], [10.065, 8.021, 8.953], [0.076, 5.62, 10.478], [2.865, 2.467, 0.651], [10.576, 0.718, 6.179], [3.814, 9.285, 4.767], [10.739, 0.788, 3.39], [4.491, 4.531, 1.175], [4.684, 0.885, 1.775]], "Ti": [[3.156, 2.447, 4.919], [3.814, 5.686, 10.671], [5.07, 2.676, 1.765], [9.448, 6.508, 9.727], [2.903, 2.913, 9.57], [6.143, 6.36, 8.642], [4.219, 10.487, 3.452], [7.388, 4.605, 4.206]], "Y": [[1.322, 2.472, 2.324], [10.063, 5.092, 1.681], [1.448, 10.337, 5.174], [9.483, 9.75, 7.334], [0.941, 5.01, 5.058], [8.486, 4.075, 7.385], [4.828, 8.4, 1.018], [4.419, 4.65, 6.78]]}}, "structure_relaxed_by_dft": {"cubic_cell_side_angstrom": 10.816, "positions_angstrom": {"Hf": [[5.162, 7.61, 4.364], [3.035, 0.375, 0.548], [9.717, 2.087, 4.682], [7.332, 10.128, 3.638], [7.796, 10.167, 0.14], [3.218, 10.802, 8.077], [3.063, 7.661, 7.396], [10.667, 9.947, 2.207], [6.539, 1.432, 5.979], [8.989, 7.379, 4.419], [7.189, 6.316, 1.045], [1.139, 5.495, 8.638], [3.886, 5.116, 3.069], [0.73, 8.946, 9.918], [5.898, 1.836, 9.286], [0.669, 2.197, 7.328], [6.309, 9.692, 8.12], [1.623, 7.285, 2.525], [10.408, 1.3, 10.227], [8.113, 2.537, 1.407]], "O": [[3.054, 4.422, 5.0], [4.334, 9.068, 8.188], [9.845, 10.117, 0.319], [8.074, 4.425, 0.863], [2.756, 0.837, 3.854], [6.713, 7.762, 7.805], [3.942, 1.175, 9.659], [7.673, 5.87, 9.62], [10.044, 2.547, 8.657], [4.117, 6.106, 8.597], [10.323, 2.739, 0.961], [2.005, 9.393, 7.08], [2.57, 9.87, 9.901], [8.002, 5.939, 2.939], [7.354, 10.398, 6.587], [10.022, 5.478, 8.116], [10.72, 6.498, 3.502], [7.019, 8.43, 0.778], [2.004, 3.764, 7.778], [8.198, 0.809, 4.657], [6.427, 5.016, 7.436], [5.494, 6.595, 10.549], [5.408, 6.708, 2.419], [0.047, 10.577, 8.865], [4.575, 3.397, 8.863], [7.699, 3.115, 5.415], [9.046, 9.067, 3.067], [10.31, 3.488, 6.161], [5.587, 9.233, 2.899], [2.464, 1.223, 6.527], [4.468, 6.927, 6.143], [1.087, 8.984, 3.499], [8.104, 9.714, 9.031], [1.726, 6.211, 6.741], [8.48, 5.593, 5.377], [8.387, 1.401, 10.473], [5.664, 0.451, 4.375], [3.178, 6.916, 3.735], [1.616, 1.615, 9.138], [1.085, 0.541, 1.017], [5.636, 5.223, 4.424], [0.749, 8.367, 1.04], [9.091, 6.89, 0.725], [9.98, 8.422, 5.722], [3.724, 3.027, 3.13], [7.69, 0.418, 1.963], [4.752, 2.616, 5.797], [1.706, 4.977, 2.584], [5.16, 0.603, 7.524], [3.24, 9.631, 1.881], [7.181, 2.24, 7.831], [1.174, 2.795, 4.553], [5.996, 10.636, 10.027], [1.861, 7.364, 9.11], [9.222, 3.412, 3.2], [7.099, 8.22, 4.665], [6.542, 3.084, 2.795], [2.386, 4.631, 10.131], [3.082, 6.84, 0.969], [6.218, 2.56, 0.307], [10.053, 8.013, 8.937], [0.065, 5.59, 10.449], [2.861, 2.456, 0.645], [10.558, 0.739, 6.182], [3.811, 9.264, 4.789], [10.709, 0.792, 3.381], [4.509, 4.506, 1.16], [4.672, 0.856, 1.778]], "Ti": [[3.149, 2.442, 4.911], [3.828, 5.665, 10.656], [5.072, 2.642, 1.78], [9.425, 6.492, 9.7], [2.911, 2.916, 9.555], [6.14, 6.333, 8.624], [4.205, 10.444, 3.464], [7.403, 4.599, 4.204]], "Y": [[1.344, 2.462, 2.332], [10.051, 5.094, 1.678], [1.416, 10.329, 5.174], [9.467, 9.754, 7.324], [0.928, 5.016, 5.04], [8.477, 4.081, 7.384], [4.827, 8.398, 0.993], [4.379, 4.668, 6.761]]}}, "run_times": ["melt and quench on the learned potential PET-MAD-S 1.6 (with VASP's single points, to correct its pressure), 6 runs (96 to 104 atoms): 6,778 to 9,038 s each on 4 vCPUs (AMD EPYC).", "r²SCAN+rVV10 relaxation in VASP, 6 runs (96 to 104 atoms): 339 to 1,232 s each on 16 vCPUs (AMD EPYC, Intel Xeon).", "r²SCAN response to a field in VASP, 4 runs (96 to 104 atoms): 1,534 to 3,115 s each on 16 vCPUs (AMD EPYC).", "r²SCAN+rVV10 force constants in VASP, 4 runs (96 to 104 atoms): 428 to 1,932 s each on 16 vCPUs (AMD EPYC).", "r²SCAN+rVV10 elastic constants in VASP, 6 runs (96 to 104 atoms): 1,104 to 7,277 s each on 16 vCPUs (AMD EPYC).", "HSE06 levels in VASP, 4 runs (96 to 104 atoms): 208 to 398 s each on 16 vCPUs (AMD EPYC, Intel Xeon).", "r²SCAN optical spectrum in VASP, 4 runs (96 to 104 atoms): 723 to 995 s each on 16 vCPUs (AMD EPYC, Intel Xeon)."]}